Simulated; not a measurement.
{"material": "amorphous Si₉₁Ca₉ oxynitride with 12% N", "nominal_atomic_percent": {"Ca": 3.21, "N": 7.72, "O": 56.59, "Si": 32.48}, "how_its_cells_were_made": "The learned potential PET-MAD-S 1.6 cooled 6 melts of about 102 atoms (starting temperature 4000 to 4500 K) at 88 to 99 K/ps, with its pressure corrected to DFT's, to 45% of their starting temperature, and then to 300 K in a few ps. VASP, in r²SCAN+rVV10 without spin, then relaxed each glass's atoms and volume at 0 K. Springs kept the hot anions from pairing. So fast a quench leaves more disorder than a real glass has, and the composition may really crystallise or unmix.", "cell": "Number 2 of 6. One cell's values scatter about the glass's.", "atoms_in_the_cell": {"Ca": 3, "N": 8, "O": 57, "Si": 33}, "structure": {"method": "A learned potential's quench, last relaxed in r²SCAN+rVV10 by our DFT code.", "cubic_cell_side_angstrom": 11.398, "positions_angstrom": {"Ca": [[2.75, 10.07, 8.81], [7.49, 6.21, 10.91], [4.18, 1.88, 6.61]], "N": [[4.74, 7.08, 7.4], [3.1, 6.1, 5.4], [7.66, 10.13, 5.11], [5.03, 10.72, 0.53], [1.04, 1.23, 10.48], [7.02, 1.74, 0.5], [7.42, 11.39, 9.74], [4.77, 8.9, 9.52]], "O": [[0.62, 6.89, 6.23], [3.38, 2.75, 10.4], [11.23, 4.76, 8.55], [6.74, 8.48, 11.37], [10.72, 1.66, 1.41], [4.52, 4.46, 6.96], [9.66, 10.18, 8.45], [4.06, 10.18, 2.99], [5.04, 11.09, 5.41], [1.09, 4.31, 6.24], [7.43, 7.47, 4.77], [8.65, 8.23, 1.6], [5.63, 2.83, 9.06], [0.34, 9.32, 7.4], [5.62, 4.04, 0.05], [9.17, 5.85, 7.66], [3.84, 3.28, 4.87], [2.62, 8.51, 6.78], [0.85, 9.09, 4.84], [5.95, 9.44, 7.2], [2.61, 10.92, 5.0], [1.74, 2.96, 8.4], [7.07, 5.53, 6.38], [11.0, 2.45, 6.93], [4.37, 5.13, 9.52], [9.86, 6.29, 2.41], [6.71, 0.55, 6.97], [9.32, 8.41, 6.53], [8.19, 2.8, 9.81], [10.62, 7.56, 8.77], [7.64, 10.64, 1.27], [0.69, 10.91, 3.06], [7.99, 5.08, 3.84], [9.65, 0.72, 10.59], [6.07, 0.65, 2.76], [9.97, 3.82, 2.55], [9.1, 9.43, 10.78], [9.66, 8.52, 3.99], [5.46, 5.51, 4.49], [6.28, 3.17, 2.61], [11.23, 10.7, 0.58], [2.2, 9.9, 1.19], [9.1, 1.17, 5.91], [3.06, 0.8, 8.56], [7.86, 4.6, 1.22], [9.47, 5.82, 10.33], [4.32, 8.61, 4.94], [0.19, 0.18, 5.65], [10.85, 2.06, 4.15], [11.34, 8.53, 1.99], [7.62, 2.94, 7.25], [7.08, 7.42, 8.53], [7.07, 4.95, 8.9], [4.25, 8.43, 0.8], [8.51, 1.7, 2.99], [2.4, 5.83, 7.93], [6.79, 2.12, 4.95]], "Si": [[8.47, 8.71, 5.11], [1.06, 8.43, 6.28], [6.47, 10.54, 6.13], [8.05, 9.27, 0.58], [3.8, 7.56, 6.04], [3.8, 9.86, 1.46], [10.04, 2.23, 2.75], [1.04, 10.69, 4.61], [4.02, 5.62, 8.01], [7.14, 3.34, 8.71], [10.65, 1.51, 5.66], [4.24, 4.74, 5.28], [11.18, 0.85, 0.04], [6.71, 3.36, 1.07], [6.94, 1.88, 3.37], [10.22, 8.81, 7.81], [8.91, 4.99, 2.52], [8.91, 10.69, 9.77], [5.25, 9.15, 11.08], [10.19, 5.97, 8.94], [5.65, 8.27, 8.25], [0.51, 3.61, 7.61], [0.67, 9.97, 1.72], [4.01, 10.18, 4.58], [7.63, 1.66, 6.26], [4.67, 3.64, 10.14], [1.76, 5.75, 6.41], [2.24, 1.85, 9.53], [7.96, 1.35, 10.52], [6.34, 0.24, 1.2], [7.6, 6.04, 7.77], [9.94, 7.91, 2.54], [7.0, 5.92, 4.82]]}}, "density": {"method": "The volume that VASP's r²SCAN+rVV10 gave after the learned potential's quench.", "known_error": "It was 4% from the measured density (root mean square) in 45 oxide glasses and dense films.", "caution": "Some of these results are doubtful; see the notes after them.", "g_per_cm3": 2.32, "notes_on_the_results": {"caution": ["In this cell, 7.7% of the volume lies over 2.2 Å from any atom, where another cell of this glass has 1%. Such holes can put the density, the conductivity and the dielectric constants far under a dense film's."]}}, "thermal_conductivity": {"method": "Calculated by the harmonic theory of Allen and Feldman, in r²SCAN+rVV10 without spin, by our plane-wave PAW DFT code. That relaxed the cell's atoms again at its volume, to 0.003 eV/Å, and found its force constants by perturbation theory, at 500 eV and Γ. They were interpolated to 4×4×4 wavevectors, with the long-ranged forces of the Born charges. A mode's diffusivity sums its couplings to the others by the heat flux, and we gave that sum's delta function a Gaussian's standard deviation of 1.5 meV, which is four spacings of the lower half of the modes. The modes have Bose–Einstein statistics, and the structure is frozen at every temperature. Anharmonicity, the long free paths of sound waves, any electrons' heat and a film's interfaces are left out.", "known_error": "It usually reads low, and it failed its check on films. For about 55 bulk oxide glasses at room temperature, it gave a median 0.8 of the measured value, and 0.65 to 1.1 for eight in ten. About a quarter of those were measured as diffusivities, which we multiplied by our own heat capacities. For 19 oxide and nitride films the median was 0.8 too, but that range was 0.5 to 1.6, and it predicted the changes between one laboratory's films no better than assuming none. In–Zn and In–Ga–Zn oxides read 0.45 to 0.75, and no oxide of Hf or Zr could be checked. Other temperatures are nearly unchecked, and the cold values can be much lower still, as Si₃N₄'s was at 100 K.", "at_300_k_w_per_m_k": 0.878, "along_x_y_and_z_at_300_k_w_per_m_k": [0.9, 0.856, 0.879], "by_temperature_w_per_m_k": {"100 K": 0.424, "150 K": 0.6, "200 K": 0.722, "250 K": 0.811, "300 K": 0.878, "400 K": 0.97, "500 K": 1.03, "600 K": 1.07}}, "dielectric_response": {"method": "Perturbation theory in r²SCAN+rVV10 by our DFT code, on a shifted 2×2×2 mesh, with the ions' part from the harmonic modes at Γ. One soft mode can dominate that part in a cell.", "known_error": "These weren't themselves checked against measurements. In 356 oxide cells both constants were a median 2% above those of a method in VASP, whose static constant erred by about 25% against measured oxides. That one was 1.6 to 1.8 times too high for five of nine films with much La or Zr, and only 0.4 to 0.6 of the four highest measured constants, those of Nb₂O₅, SrTa₂O₆, LaLuO₃ and a bismuth borate.", "electronic_dielectric_constant": 2.37, "static_dielectric_constant": 5.34, "mean_born_charges_e": {"Ca": 2.35, "N": -1.92, "O": -1.67, "Si": 3.14}}, "run_times": ["r²SCAN+rVV10 relaxation, perturbation theory with a field and Allen–Feldman sums in our DFT code (101 atoms): 410 s on 16 vCPUs (AMD EPYC)."]}